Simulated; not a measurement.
{"formula": "Ca2AlWO6", "space_group": "P2_1/c", "property": "phonon spectrum", "method": {"name": "harmonic phonons by finite displacements in r²SCAN+U", "program": "The DFT code for the forces and phonopy 4.13 for the interpolation, with our own scripts for the force constants and sums", "known_error": "In our tests of r²SCAN on magnetic insulators, mostly with a U, the highest optical frequency at Γ, without any longitudinal shift, was typically 1% from the measured one and at worst 35% (17 crystals), and the entropy, which lacks the spins' part, up to 22% too low (4)."}, "notes": ["The force constants are from frozen waves at 8 distinct wavevectors, on a superlattice that is at least 10 Å across.", "The LO–TO splitting is from Born charges and ε∞ found by perturbation theory with PBEsol+U, on the crystal as relaxed in PBEsol+U, with a U of 6.2 eV on W, so the longitudinal modes and the highest frequency are less sure than the rest.", "The sums over the modes are given whether or not the crystal survives to each temperature, and leave out anharmonicity, thermal expansion and the spins' part.", "An instability between the calculated wavevectors could be missed, as could a weak one to a uniform strain.", "The Debye temperature is that of a Debye spectrum with the same mean frequency, and can lie far from the usual one, which rests on the sound waves.", "The dispersion's lines are in the reciprocal axes of the conventional cell, and run from Γ up to the wave that doubles the primitive cell. A point with * is interpolated, which is least sure for the lowest branches, and can make a real mode imaginary. At ζ = 0 the longitudinal modes have their shift for that direction.", "Wavevectors q are in the reciprocal axes of the conventional cell.", "The values leave out spin–orbit coupling.", "The remaining notes are on the crystal's structure and ground state.", "The gap in r²SCAN+U may be too narrow, but a U on Mo or W can also open a gap in a crystal that is really a metal.", "The magnetic orders were compared without spin–orbit coupling, which is strong on W, and can change which is lowest.", "r²SCAN+U can choose the wrong magnetic order, or give one to a crystal that really has none.", "A U can give moments to a compound with one d electron that really has none, as it does the metal SrVO₃, and VO₂, whose ions really pair."], "caution": "The crystal's structure or ground state is in some doubt; see the notes after the results.", "structure": {"cell": {"a": 5.32, "b": 5.406, "c": 9.332, "beta": 125.11}, "sites": [["Ca", "4e", 0.2464, 0.0393, 0.7516], ["Al", "2a", 0, 0, 0], ["W", "2d", 0.5, 0, 0.5], ["O", "4e", 0.1784, 0.2089, 0.4655], ["O", "4e", 0.2433, 0.7024, 0.4607], ["O", "4e", 0.3151, 0.0175, 0.243]], "relaxed_in": "r²SCAN+U (U = 3 eV on W)", "starting_structure": "a calculated one from the Alexandria database"}, "values": {"has_imaginary_modes": false, "highest_frequency_cm-1": 846, "optical_frequencies_at_gamma_cm-1": [117, 118, 151, 154, 164, 169, 177, 180, 182, 186, 194, 196, 210, 216, 218, 225, 242, 250, 260, 271, 278, 288, 289, 302, 307, 308, 323, 342, 345, 345, 347, 354, 360, 365, 386, 415, 418, 442, 446, 449, 452, 472, 482, 487, 528, 593, 598, 612, 623, 628, 640, 642, 654, 659, 752, 819, 846], "frequencies_at_zone_boundary_cm-1": {"q = (0, 0, 1/2)": [81, 81, 83, 83, 143, 143, 161, 161, 170, 170, 179, 179, 189, 189, 214, 214, 222, 222, 238, 238, 239, 239, 275, 275, 285, 285, 301, 301, 316, 316, 346, 346, 356, 356, 370, 370, 385, 385, 416, 416, 455, 455, 463, 463, 474, 474, 521, 521, 599, 599, 619, 619, 635, 635, 656, 656, 767, 767, 836, 836], "q = (1/2, 0, 0)": [87, 102, 106, 124, 139, 143, 146, 156, 163, 175, 178, 197, 200, 203, 211, 219, 221, 228, 233, 234, 248, 250, 257, 257, 290, 297, 312, 312, 324, 328, 338, 347, 349, 363, 385, 394, 400, 412, 415, 416, 420, 426, 451, 467, 488, 497, 544, 550, 552, 555, 557, 558, 651, 670, 681, 683, 797, 800, 831, 835], "q = (1/2, 1/2, 1/2)": [90, 90, 116, 116, 131, 131, 157, 157, 163, 163, 174, 174, 190, 190, 192, 192, 211, 211, 257, 257, 282, 282, 284, 284, 297, 297, 314, 314, 331, 331, 340, 340, 369, 369, 372, 372, 381, 381, 400, 400, 455, 455, 474, 474, 486, 486, 529, 529, 607, 607, 620, 620, 640, 640, 663, 663, 774, 774, 812, 812], "q = (0, 1/2, 1/2)": [95, 95, 111, 111, 134, 134, 136, 136, 164, 164, 197, 197, 206, 206, 230, 230, 234, 234, 239, 239, 256, 256, 279, 279, 295, 295, 298, 298, 327, 327, 338, 338, 360, 360, 393, 393, 405, 405, 433, 433, 434, 434, 459, 459, 479, 479, 541, 541, 543, 543, 556, 556, 666, 666, 688, 688, 796, 796, 825, 825], "q = (0, 1/2, 0)": [104, 104, 108, 108, 128, 128, 154, 154, 161, 161, 185, 185, 202, 202, 219, 219, 224, 224, 246, 246, 248, 248, 275, 275, 291, 291, 308, 308, 322, 322, 351, 351, 367, 367, 381, 381, 401, 401, 433, 433, 435, 435, 452, 452, 505, 505, 517, 517, 555, 555, 615, 615, 628, 628, 682, 682, 795, 795, 819, 819], "q = (1/2, 0, 1/2)": [106, 106, 106, 106, 132, 132, 156, 156, 174, 174, 180, 180, 209, 209, 213, 213, 221, 221, 225, 225, 234, 234, 274, 274, 294, 294, 311, 311, 328, 328, 339, 339, 356, 356, 388, 388, 405, 405, 416, 416, 429, 429, 449, 449, 506, 506, 537, 537, 554, 554, 617, 617, 634, 634, 670, 670, 799, 799, 826, 826], "q = (1/2, 1/2, 0)": [109, 109, 118, 118, 130, 130, 143, 143, 154, 154, 169, 169, 205, 205, 210, 210, 232, 232, 250, 250, 255, 255, 278, 278, 305, 305, 311, 311, 329, 329, 342, 342, 365, 365, 380, 380, 396, 396, 420, 420, 420, 420, 474, 474, 499, 499, 529, 529, 562, 562, 632, 632, 656, 656, 663, 663, 785, 785, 813, 813]}, "dispersion_cm-1": {"(ζ, 0, 0)": {"ζ = 0": [0, 0, 0, 117, 118, 151, 154, 164, 169, 177, 180, 182, 186, 196, 207, 210, 218, 219, 225, 242, 250, 260, 278, 287, 289, 302, 305, 308, 323, 323, 342, 345, 345, 353, 354, 365, 384, 390, 418, 422, 446, 449, 452, 472, 479, 487, 528, 546, 593, 598, 612, 628, 629, 640, 642, 654, 752, 784, 819, 846], "ζ = 1/4*": [74, 77, 101, 113, 126, 139, 159, 162, 175, 175, 182, 190, 192, 200, 203, 209, 212, 216, 234, 235, 239, 251, 273, 282, 295, 296, 302, 313, 319, 326, 341, 347, 351, 362, 366, 381, 385, 398, 423, 424, 434, 436, 438, 474, 478, 509, 520, 550, 572, 574, 581, 602, 639, 659, 663, 665, 785, 791, 820, 843], "ζ = 1/2": [87, 102, 106, 124, 139, 143, 146, 156, 163, 175, 178, 197, 200, 203, 211, 219, 221, 228, 233, 234, 248, 250, 257, 257, 290, 297, 312, 312, 324, 328, 338, 347, 349, 363, 385, 394, 400, 412, 415, 416, 420, 426, 451, 467, 488, 497, 544, 550, 552, 555, 557, 558, 651, 670, 681, 683, 797, 800, 831, 835]}, "(0, ζ, 0)": {"ζ = 0": [0, 0, 0, 117, 119, 151, 154, 164, 169, 177, 180, 182, 192, 194, 196, 210, 216, 225, 226, 242, 250, 260, 271, 282, 287, 295, 307, 308, 316, 333, 342, 345, 347, 354, 360, 365, 386, 409, 415, 442, 446, 449, 452, 472, 473, 482, 525, 536, 593, 598, 612, 623, 631, 640, 654, 659, 752, 766, 819, 846], "ζ = 1/4*": [60, 63, 97, 115, 124, 130, 158, 161, 175, 176, 179, 182, 185, 203, 204, 213, 220, 223, 231, 244, 249, 267, 274, 277, 290, 293, 296, 306, 323, 337, 339, 350, 353, 365, 372, 378, 398, 402, 411, 433, 444, 449, 449, 466, 474, 501, 522, 531, 574, 574, 607, 622, 629, 635, 672, 672, 773, 776, 815, 841], "ζ = 1/2": [104, 104, 108, 108, 128, 128, 154, 154, 161, 161, 185, 185, 202, 202, 219, 219, 224, 224, 246, 246, 248, 248, 275, 275, 291, 291, 308, 308, 322, 322, 351, 351, 367, 367, 381, 381, 401, 401, 433, 433, 435, 435, 452, 452, 505, 505, 517, 517, 555, 555, 615, 615, 628, 628, 682, 682, 795, 795, 819, 819]}, "(0, 0, ζ)": {"ζ = 0": [0, 0, 0, 117, 118, 151, 154, 164, 169, 177, 180, 182, 186, 196, 210, 214, 218, 218, 225, 242, 250, 260, 274, 278, 288, 289, 302, 308, 323, 330, 342, 345, 345, 354, 359, 365, 383, 402, 416, 418, 446, 449, 452, 472, 475, 487, 528, 529, 593, 598, 612, 628, 632, 642, 654, 657, 752, 767, 819, 846], "ζ = 1/4*": [42, 44, 79, 109, 109, 153, 157, 165, 171, 173, 181, 183, 188, 201, 202, 214, 221, 222, 224, 238, 246, 257, 277, 279, 280, 292, 297, 305, 316, 323, 343, 349, 350, 357, 359, 375, 381, 396, 413, 418, 448, 453, 456, 470, 473, 483, 524, 525, 596, 599, 614, 625, 633, 639, 654, 657, 759, 768, 824, 844], "ζ = 1/2": [81, 81, 83, 83, 143, 143, 161, 161, 170, 170, 179, 179, 189, 189, 214, 214, 222, 222, 238, 238, 239, 239, 275, 275, 285, 285, 301, 301, 316, 316, 346, 346, 356, 356, 370, 370, 385, 385, 416, 416, 455, 455, 463, 463, 474, 474, 521, 521, 599, 599, 619, 619, 635, 635, 656, 656, 767, 767, 836, 836]}}, "density_of_states": {"bin_width_cm-1": 50, "percent_of_modes": [0, 3, 8, 11, 12, 9, 10, 9, 8, 5, 5, 4, 4, 4, 0, 3, 3]}, "mean_frequency_cm-1": 369, "mean_frequency_by_element_cm-1": {"Ca": 211, "Al": 401, "W": 196, "O": 446}, "debye_temperature_of_the_mean_frequency_K": 708, "widest_gap_cm-1": 62, "branch_groups": [{"branches": 56, "range_cm-1": [0, 690], "kinetic_energy_percent": {"O": 57, "Ca": 21, "W": 11, "Al": 11}}, {"branches": 4, "range_cm-1": [752, 846], "kinetic_energy_percent": {"O": 95}}], "zero_point_energy_meV_per_atom": 68.7, "vibrational_free_energy_meV_per_atom": {"50 K": 69, "100 K": 68, "200 K": 60, "298 K": 45, "600 K": -36, "1000 K": -199}, "vibrational_entropy_J_per_K_mol_atoms": {"50 K": 0.7, "100 K": 3.6, "200 K": 11.2, "298 K": 17.9, "600 K": 32.8, "1000 K": 44.9}, "isochoric_heat_capacity_J_per_K_mol_atoms": {"50 K": 2.0, "100 K": 7.1, "200 K": 14.8, "298 K": 18.9, "600 K": 23.0, "1000 K": 24.2}, "isochoric_specific_heat_at_298_K_J_per_g_K": 0.488, "mean_on_site_force_constant_N_per_m": {"Ca": 123, "Al": 280, "W": 605, "O": 222}, "rms_displacement_along_one_axis_at_298_K_Å": {"Ca": 0.081, "Al": 0.06, "W": 0.051, "O": 0.076}, "rms_displacement_along_one_axis_at_0_K_Å": {"Ca": 0.048, "Al": 0.043, "W": 0.025, "O": 0.055}, "rms_displacement_by_axis_at_298_K_Å": {"Ca": {"a": 0.078, "b": 0.084, "c": 0.078}, "Al": {"a": 0.059, "b": 0.062, "c": 0.058}, "W": {"a": 0.05, "b": 0.051, "c": 0.05}, "O": {"a": 0.074, "b": 0.078, "c": 0.075}}}, "ground_state": {"method": "r²SCAN+U", "program": "dft", "energy_above_hull_meV_per_atom": 26, "magnetic_order": "ferromagnetic"}, "notes_on_the_results": {"notes": ["The optical frequencies at Γ are without the shift of the longitudinal modes, which takes none above the highest.", "The zone's boundary is listed only where a wave doubles the cell. The softest mode there has 51% of its kinetic energy on W, 23% on Ca and 21% on O, and moves the atoms mostly along b.", "The forces are those of its calculated ferromagnetic order at 0 K.", "The remaining notes are on the crystal's structure and ground state.", "The lowest calculated mixture of competing phases rests on the fitted energy of W, with which that metal's compounds are usually off by 0.1 eV for each of its atoms, and seldom by over 0.3. Alloys and other metal-rich compounds of W are left out in r²SCAN+U, and one of them might lower the mixture."]}, "run_times": {"this_property": ["r²SCAN+U single point, 145 runs (spin-polarised): from 17 s (20 atoms, 128 k-points) to 2.2 min (40 atoms, 4×4×4 k-mesh) on 16 vCPUs, summing to 2.7 h.", "PBEsol+U single point, 4 runs (20 atoms, spin-polarised): from 8 s (24 k-points, light settings) to 14 s (36 k-points) on 4 vCPUs (AMD EPYC), summing to 43 s.", "PBEsol+U single point (20 atoms, 200 k-points, spin-polarised): 12 s on 16 vCPUs (AMD EPYC).", "PBEsol+U search for the lowest filling of the orbitals, 2 runs (20 atoms, 12 k-points, spin-polarised, light settings): 9 s to 1.8 min each on 4 vCPUs (AMD EPYC).", "PBEsol+U relaxation (20 atoms, 36 k-points, spin-polarised, 8 steps): 15 s on 16 vCPUs (AMD EPYC).", "PBEsol+U single point with band energies, 3 runs (20 atoms, 200 k-points, spin-polarised): from 17 s (bands at 10 k-points) to 26 s (bands at 97 k-points) on 16 vCPUs (AMD EPYC), summing to 61 s.", "PBEsol+U DFPT permittivity and Born charges with their ground state (20 atoms, 72 k-points, further k-points of its own for the field's response, spin-polarised): 85 s on 16 vCPUs (AMD EPYC).", "phonopy, phonon spectrum and thermal properties from given force constants (20 atoms): 7 s on 4 vCPUs (AMD EPYC).", "phonopy, phonon density of states from given force constants (20 atoms): 3 s on 4 vCPUs (AMD EPYC).", "phonopy, phonon dispersion from given force constants (20 atoms): 2 s on 4 vCPUs (AMD EPYC).", "Together these used 45 vCPU-hours."]}}